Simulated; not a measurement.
{"formula": "Rb3Sr(BO3)2", "space_group": "P-3m1", "property": "relaxed structure and formation energy", "method": {"name": "r²SCAN", "program": "dft", "known_error": "On oxides and halides in our tests, it missed measured formation enthalpies by 0.07 eV per atom and volumes by 1% on average. Its competing phases and elements may have used any of our builds. Put on one zero, their energies agreed within 0.13 meV per atom in nine of ten, but about one magnetic run in fifty ended in another state."}, "notes": ["A learned potential took the relaxation's first steps, and DFT finished it. No distortion of lower symmetry was looked for, except any that an order of spins or orbitals brings, so the crystal may be unstable against one.", "The hull is built from a list of measured and predicted phases of these elements, in the same method. Most of those were relaxed by a learned potential and then loosely by DFT, which in a few left the potential's cell as it was.", "The states at the Fermi level are averaged over about 0.1 eV.", "A label such as Rb1 counts that element's sites, in the structure's order.", "The formation energy is relative to bcc Rb, fcc Sr (ferromagnetic in r²SCAN, unlike the real metal; the moments lower that metal by about 8 meV per Sr atom), α-rhombohedral B and O₂ molecules.", "Our list of phases has no other structure of this formula, so none was compared.", "r²SCAN can give a metal moments that are too large, or that the real one lacks, and can choose the wrong order."], "caution": "Some of these results are doubtful; see the notes after them.", "values": {"formation_energy_eV_per_atom": -2.346, "energy_above_hull_meV_per_atom": 29, "cohesive_energy_eV_per_atom": 5.13, "band_gap_eV": 0.0, "states_at_fermi_level_per_eV_per_atom": 0.46, "unenhanced_sommerfeld_coefficient_mJ_per_K2_per_mol_of_atoms": 1.08, "density_g_per_cm3": 3.61, "volume_Å3_per_atom": 17.68, "magnetic_order": "ferromagnetic", "kind_of_order_is_decided_in_this_method": false, "net_moment_μB_per_formula_unit": 1.0, "dimensions_of_bonding": 3, "is_polar": false, "nearest_neighbours_Å": {"B–O": 1.37, "Sr–O": 2.51, "Rb–O": 2.88}, "neighbours": {"Rb1": "6 O at 2.88 Å", "Rb2": "9 O (6 at 2.95 and 3 at 3.44 Å)", "Sr": "6 O at 2.51 Å [SrO₆ octahedron]", "B": "3 O at 1.37 Å", "O": "1 B at 1.37 Å, 1 Sr at 2.51 Å and 4 Rb (1 at 2.88, 2 at 2.95 and 1 at 3.44 Å)"}, "shortest_distances_of_other_pairs_Å": {"Rb–B": 3.17, "Rb–Sr": 3.57, "Rb–Rb": 3.89}, "lowest_mixture_of_other_formulas": [{"formula": "Rb4B2O5", "space_group": "C2/c", "share_of_atoms": 0.535, "formation_energy_eV_per_atom": -2.189, "structure_is_by_analogy": true}, {"formula": "RbSr4(BO3)3", "space_group": "Ama2", "share_of_atoms": 0.354, "formation_energy_eV_per_atom": -2.987, "structure_is_by_analogy": true}, {"formula": "RbO2", "space_group": "Immm", "share_of_atoms": 0.083, "formation_energy_eV_per_atom": -0.936, "structure_is_by_analogy": true}, {"formula": "RbBO2", "space_group": "R-3c", "share_of_atoms": 0.028, "formation_energy_eV_per_atom": -2.44, "structure_is_from": "the Materials Project"}], "energy_above_that_mixture_meV_per_atom": 29}, "structure": {"cell": {"a": 5.861, "c": 7.133}, "sites": [["Rb", "1a", 0, 0, 0], ["Rb", "2d", "1/3", "2/3", 0.2679], ["Sr", "1b", 0, 0, 0.5], ["B", "2d", "1/3", "2/3", 0.7121], ["O", "6i", 0.1979, 0.8021, 0.7102]], "relaxed_in": "r²SCAN", "before_relaxation": {"source": "a calculated one from the Alexandria database", "space_group": "P-3m1", "cell": {"a": 5.912, "c": 7.306}, "sites": [["Rb", "1a", 0, 0, 0], ["Rb", "2d", "1/3", "2/3", 0.2696], ["Sr", "1b", 0, 0, 0.5], ["B", "2d", "1/3", "2/3", 0.711], ["O", "6i", 0.1979, 0.8021, 0.7093]]}}, "notes_on_the_results": {"notes": ["In a separate calculation of its elastic constants at 0 K, a strain lowered the structure's energy, so it came out mechanically unstable. These values are for it undistorted.", "Through its 6 O, Sr shares corners with 6 B. Through its 3 O, B shares corners with 3 Sr. That count leaves out Rb.", "The relaxed crystal is itself among the listed phases, one from Alexandria.", "The magnetic order is undecided, since a rougher run with opposed spins, which are slight within the atomic spheres, ended near or below parallel spins and wasn't followed up.", "Its Fermi level lies about 0.2 eV above a gap of about 0.3 eV, with 1 electron between them for every 12 atoms, and about 0.3 eV below a gap of about 3.3 eV, with 1 hole between them for every 12 atoms. The crystal's carriers and moments are those of holes in its anions' p bands. A functional without exact exchange spreads such holes too far, and so can a hybrid on the same symmetric structure. A real crystal would probably trap them, on single anions or in bonds between two, and not be a magnetic metal."]}, "run_times": {"relaxation_and_ground_state": ["The learned potential PET-MAD, first guess at the structure, which DFT may not use (12 atoms): 12 s on 4 vCPUs (Intel Xeon).", "r²SCAN single point, 10 runs: from 11 s (12 atoms, 100 k-points, light settings) to 36 s (12 atoms, 100 k-points, spin-polarised, light settings) on 4 vCPUs (Intel Xeon), summing to 3.5 min.", "r²SCAN single point (12 atoms, 525 k-points, spin-polarised): 18 s on 16 vCPUs (Intel Xeon).", "r²SCAN relaxation (12 atoms, 243 k-points, spin-polarised, 6 steps): 12 s on 16 vCPUs (Intel Xeon).", "r²SCAN single point with band energies, 2 runs (12 atoms, 525 k-points, spin-polarised): 16 s (bands at 13 k-points) and 17 s (bands at 117 k-points) on 16 vCPUs (Intel Xeon).", "Together these used 32 vCPU-minutes."]}}